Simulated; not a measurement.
{"film": "amorphous In–Ga oxide (In:Ga = 3:1)", "defect": "an oxygen vacancy", "method": "Plane-wave PAW DFT in VASP 6.6.1, with the potentials In_d, Ga_d_GW, Zn, O and H, at 450 eV, in a periodic amorphous cell of about 72 metal atoms, made self-consistent at the one k-point (¼, ¼, ¼). Each run begins with a rough one in PBEsol, which in a charged cell gives a BRMIX warning, as it starts from neutral atoms. Every run is a single point at a structure that r²SCAN relaxed in our DFT code, in a cell that a learned potential had quenched. A defect's structure is a minimum from a search about one site. It needn't be the lowest there, nor its charge the stable one. The cell has one defect for about 100 O, and a uniform background cancels any charge. Its O are matched to the perfect film's by the least movement, which also names any vacant site, and a distance from the defect is from the nearest of that site and its H. r²SCAN and LAK are meta-GGAs, and HSE06 is a screened hybrid. A quadrupole coupling, as NMR sees it, is C_Q = eQV_zz/h, where V_zz is the largest principal value in size of the electric field gradient at the nucleus, with the atoms at rest and no spin. η is that tensor's asymmetry, from 0 to 1, and near 1 the sign of C_Q means little. Q is 2.85783 for ²H, −25.58 for ¹⁷O, 772 for ¹¹⁵In, 107 for ⁷¹Ga and 122 for ⁶⁷Zn, in mb (Pyykkö, Mol. Phys. 116, 1328, 2018), the last good to 8%. The cores are frozen, so their polarisation is left out. The atoms described are any H, any hydroxyl's O, the nearest metal to any H on metal and, where electrons are trapped, the nearby metal or pair of metals whose spheres gain most s electrons in r²SCAN. Beside an H, those must also match the metals that hold the electrons in our DFT code. If that leaves no O or no metal, the most changed one is added, which is that within 4 Å whose 1s level the defect moves most, up or down. In, Ga and Zn count as bonded to O within 2.65, 2.35 and 2.5 Å, and to H within 2.45, 2.2 and 2.25, and H to O within 1.3.", "film's_making": "The film is modelled by 8 cubic, periodic and stoichiometric cells of 180 atoms, with no surface and no hydrogen of their own. A learned potential cooled each from a melt, at 10 K/ps from 1,900 to 700 K, at no pressure. r²SCAN relaxed the cells to zero pressure, though a cube keeps a shear stress of about 1 GPa, and aged them: it put a vacancy (neutral, and +2) or a proton at each O, or a hydride beside each metal atom, relaxed, undid that and relaxed again, and kept any form that was over 0.04 eV lower with no O–O or metal–metal bond. A wider search can still find lower ones. A sputtered or ALD film isn't made so, and its structure may differ.", "known_errors": "Against PySCF's r²SCAN with all electrons in 11 small molecules, the gradients at In, Ga and Zn were on average 10 to 12% too small with the usual potentials, and 2 to 4% with semicore ones, which free the next s and p shells. With either they were about 4% too small at O, and 3% too large at H. In four cells of amorphous InGaZnO₄, semicore potentials raised In's by 10%, Ga's by 9% and Zn's by 4%. No value here is corrected for that. In five defects' cells with the usual potentials, a cutoff of 600 eV or four k-points moved an element's in r²SCAN by under 1% on average. No larger cell was tried, and no second code has repeated a film.", "lab_check": "Against seven measured couplings of Zn, Ga and O in crystalline oxides and hydroxides, r²SCAN's median miss was 20%, which misses our bar of 15%, LAK's 20% and HSE06's 18%. r²SCAN's were 20 to 26% too small at three Ga, 43% at the one Zn, and up to 17% too large at three O. With semicore potentials, which we tried afterwards, its median miss was 18%. We found none at In or H, or in a film.", "series": "Quadrupole couplings: oxygen vacancies in amorphous In–Ga oxide (In:Ga = 3:1)", "cell": {"name": "cell 4, site 89", "atoms_with_no_defect": "In54 Ga18 O108", "side_Å": 13.26, "film's_density_g/cm³": 6.51}, "charge": "+2", "metals_about_the_vacant_site_in_the_perfect_film": "In4Ga", "atoms_within_4_Å_of_the_defect_or_described_below,_by_their_numbers_in_this_cell,_xyz_in_Å": "the vacant site: 0.00 0.00 0.00; O 172: -1.26 -0.88 -0.56; Ga 67: 0.27 -1.80 -1.17; In 50: 1.30 -0.74 1.63; O 105: 0.85 -0.25 -2.07; O 145: -0.32 2.22 0.48; In 10: -2.01 0.70 1.03; In 26: -1.16 0.61 -2.12; In 46: 1.53 1.87 -0.84; O 125: 0.91 -2.38 0.41; O 94: -0.60 0.10 2.63; O 141: 2.03 1.29 1.25; O 166: -2.59 1.55 -0.88; O 139: -0.03 2.43 -2.30; O 124: 3.44 -0.90 0.80; In 13: 1.04 2.96 2.08; In 3: -3.08 -2.29 -0.27; O 165: -3.61 -0.77 1.10; In 39: -1.28 3.54 -0.93; O 131: 0.38 -2.44 3.03; O 84: 3.30 1.35 -1.75; O 160: 0.33 -3.22 -2.30", "about_this_form": ["The film doesn't go back once this defect is undone, so its changes include a lasting rearrangement."], "nuclei": [{"nucleus": "¹⁷O of atom 105", "is": "the most changed O within 4 Å", "neighbours_(and_how_many_O_each_metal_has)": "Ga at 1.88 Å (4 O), Ga at 1.91 Å (4 O), In at 2.19 Å (5 O), In at 2.55 Å (6 O)", "from_the_defect_Å": 2.25, "in_the_perfect_film": "Ga at 1.84 Å (4 O), Ga at 1.87 Å (5 O), In at 2.22 Å (6 O)", "moved_from_there_Å": 0.4, "in_the_perfect_film_in_r²SCAN": {"C_Q_MHz": 5.42, "η": 0.68}, "C_Q_MHz": {"r²SCAN": -2.39, "LAK": -2.23, "HSE06": -2.48}, "η": {"r²SCAN": 0.75, "LAK": 0.74, "HSE06": 0.77}}, {"nucleus": "¹¹⁵In of atom 13", "is": "the most changed metal within 4 Å", "neighbours": "O at 2.11, 2.14, 2.14, 2.23 and 2.25 Å; nearest metal In at 2.96 Å", "from_the_defect_Å": 3.76, "in_the_perfect_film": "O at 2.10, 2.12, 2.14, 2.16 and 2.17 Å; nearest metal In at 3.12 Å", "moved_from_there_Å": 0.39, "in_the_perfect_film_in_r²SCAN": {"C_Q_MHz": 185, "η": 0.37}, "C_Q_MHz": {"r²SCAN": -204, "LAK": -203, "HSE06": -215}, "η": {"r²SCAN": 0.95, "LAK": 0.94, "HSE06": 0.94}}], "other_atoms_within_4_Å": {"columns": "the atom (and its neighbours), its distance from the defect in Å, C_Q in MHz in the perfect film in r²SCAN, the same here in r²SCAN, LAK and HSE06, and η here in r²SCAN", "rows": ["O 172 (In3Ga) 1.64 3.71 2.36 2.21 2.53 0.86", "Ga 67 (4 O, was 5 O) 2.16 -19.2 25.5 25.4 26.2 0.12", "In 50 (6 O) 2.21 -163 -228 -225 -240 0.59", "O 145 (In4) 2.29 -2.92 0.57 0.52 0.68 0.44", "In 10 (6 O) 2.36 119 112 110 119 0.88", "In 26 (5 O, was 6 O) 2.50 -162 -68 -67 -73 0.20", "In 46 (6 O) 2.56 166 -203 -201 -217 0.51", "O 125 (In2Ga) 2.58 3.99 4.71 4.36 4.93 0.33", "O 94 (In3Ga, was In2Ga) 2.70 3.66 2.71 2.55 2.87 0.33", "O 141 (In4) 2.71 2.31 2.99 2.90 3.11 0.61", "O 166 (In4) 3.15 1.58 2.02 1.90 2.10 0.89", "O 139 (In4) 3.35 -2.01 -1.79 -1.75 -1.85 0.31", "O 124 (In4) 3.64 2.92 2.89 2.69 3.01 0.60", "In 3 (6 O) 3.85 166 -281 -279 -296 0.08", "O 165 (In3) 3.85 -3.49 -3.19 -3.06 -3.31 0.71", "In 39 (6 O) 3.88 177 231 228 241 0.68", "O 131 (In3Ga) 3.91 -3.00 3.27 3.13 3.34 0.93", "O 84 (In3) 3.97 5.38 5.60 5.16 5.91 0.20", "O 160 (InGa2) 3.98 6.15 6.15 5.66 6.42 0.24"]}, "run_times": ["r²SCAN ground state, with core levels and field gradients, in VASP, 2 runs (179 to 180 atoms): 552 to 666 s each on 16 vCPUs (AMD EPYC).", "LAK ground state, with core levels and field gradients, in VASP (179 atoms): 1,137 s on 16 vCPUs (AMD EPYC).", "HSE06 ground state, with core levels and field gradients, in VASP (179 atoms): 3,393 s on 16 vCPUs (AMD EPYC)."]}